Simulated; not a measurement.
{"reaction": "[Cu(H₂O)₄]⁺ + NCS⁻ ⇌ [Cu(NCS)(H₂O)₃] + H₂O", "what": "Binding of NCS⁻, to give Cu(I) with 1 × thiocyanate, at a net charge of 0", "ligand": {"name": "thiocyanate", "as_a_neutral_molecule": "HNCS", "SMILES_without_its_movable_protons,_and_with_its_donors_numbered": "[S-:1]C#[N:2]"}, "about": "An equilibrium in water at 25 °C and infinite dilution, of the sort that decides what wet etches, cleans and polishes dissolve and keep in solution. A complex here has one central atom, and is given in its lowest form found, with whatever number of bound waters that has. Ions and ligands are crossed to fill series, so many of these species would really precipitate, polymerise or react further, or form too slowly to be seen, and none of that is considered.", "series": ["Binding of NCS⁻, to give M(I) with 1 × thiocyanate, at a net charge of 0", "Binding of L, with a charge of −1, to give Cu(I) with 1 × L, at a net charge of 0", "Binding of NCS⁻, to give Cu(I) with n × thiocyanate, at a net charge of +1 − n"], "method": {"solvent": "There are two models of the water, both inside a continuum. The fuller one gives each solute 12 explicit outer waters, beyond any that are bound to its centre. The other has no outer waters. The continuum has no hydrogen bonds, and hydrates small or highly charged ions too weakly, so without outer waters a reaction that neutralises charge is often too favourable by many powers of ten.", "structures": "The learned potential OrbMol-v2, with a cheap continuum and corrections from DFT, searched the number of bound waters, the donors, the protons' places, the shape and the conformation. The lowest forms were then relaxed in B3LYP-D4 by PySCF, in C-PCM water with SMD's radii, with def2-SVP on H to F, def2-TZVP on heavier atoms (less the main groups' f functions), and diffuse functions on N, chalcogens and halogens. They were ranked by their free energy in ωB97M-V, the main method, less 8 kJ/mol for each bound water, which is our estimate of its gain from outer waters. The lowest was given outer waters, as were any close second and any likely form with one or two more bound waters, which may last only among outer ones. The lowest of those was then taken, by that method and the potential's vibrations, or by DFT's own where those were in doubt. It's used in every method. The model with no outer waters uses the form from which that cluster was begun, which needn't be its own lowest. Except under its clusters, a species is described below as it is with no outer waters.", "outer_waters": "The learned potential searched about 250 arrangements of the outer waters on that form, and B3LYP-D4 relaxed the whole of the likeliest cluster in which the solute keeps its protons and ligands. Its vibrations are from one-sided differences of DFT's forces, less the potential's estimate of their anharmonic error. A solute X has the chemical potential of X(H₂O)₁₂, less that of (H₂O)₁₂ at a twelfth of the liquid's concentration. One minimum so stands for the liquid's many arrangements. Bound waters may come off as it relaxes, which leaves more than 12 outer ones, and those further ones are subtracted at water's own chemical potential. The solute's conformation isn't searched again among the waters, so it may keep an inner hydrogen bond that they would really open. A free ligand, or an ion with only water's ligands, usually has the mean of two or three independent searches. Any CCSD(T) value with outer waters is ωB97M-V's, plus what CCSD(T) changes in the reaction without them, in which each proton is for this counted as H₃O⁺ less H₂O. There is none if a species has another form among the waters.", "free_energies": "All methods share the terms for nuclear motion: a rigid rotor with B3LYP-D4's unscaled harmonic vibrations, from differences of its forces, with Grimme's free-rotor entropy for modes under about 100 cm⁻¹. Small imaginary wavenumbers, which waters' nearly free turns often give, count as real. The terms include the spin's multiplicity and the symmetry number, which for a complex and its clusters is that of its donors on the nearest ideal polyhedron, halved if it's chiral and its ligand isn't. A linear complex has the whole molecule's, if that is larger. Other forms, conformers and orbital degeneracy aren't counted. Solutes are at 1 mol/L, and water is the pure liquid.", "energies": "Final energies are single points by PySCF, in the def2-TZVPD basis with density fitting, in SMD's continuum of water at 25 °C, with SMD18's radii for Br and I and at least 2 Å for each metal. Elements past Kr have def2's scalar-relativistic core potentials, and there is no other relativity, no spin–orbit coupling and no counterpoise correction. The second continuum is C-PCM, with 1.2 times the van der Waals radii (1.32 Å for H, and at least 2.4 Å for metals) and no surface tensions. The values in a vacuum are on the same structures. There most ions with two or more negative charges don't bind their last electrons, which only the basis holds in. CCSD(T) is a composite estimate of its basis limit in a vacuum, with ωB97M-V's solvation energy added: Hartree–Fock in quadruple zeta, MP2's correlation extrapolated from triple and quadruple zeta (both by PySCF), and Psi4's DLPNO-CCSD(T) less its local MP2 in triple zeta, with its normal cut-offs, but for a tight one on pairs and looser ones on triples. The bases are jun-cc-pV(n+d)Z for H, B to F and Al to Cl, cc-pwCVnZ for the d block, and aug-cc-pwCVnZ less its highest diffuse shell for the heavier p block, with core potentials from Cu on. The d block's outer cores and the heavier p block's d shells are correlated, and other cores are frozen. On 14 small reactions of ours, the local approximation was 0.014 eV (0.6% of their mean size) from canonical CCSD(T) on average, and at most 0.04 eV (3%), and bound every complex a little too weakly.", "water": "With outer waters, a water molecule's chemical potential is the step from (H₂O)₁₂ to (H₂O)₁₃, by the means of about 16 searches of each. Without them, it's that of one molecule in the continuum, at 55.34 mol/L.", "properties": "Charges, spins and Wiberg's bond orders are of ωB97M-V's orbitals in SMD, in intrinsic atomic orbitals that are built on the free atoms' Hartree–Fock orbitals. The frontier levels are that calculation's too, where the lowest empty one is often a diffuse state, and the dipole is about the centre of mass.", "tests": "Of 464 species that were searched again with twice the starts, 13 came out over 14 kJ/mol lower with outer waters, which is 2.5 powers of ten in a constant, and 13 as much higher. The largest fall was 25 kJ/mol. Of 925 searches of outer waters on ions that had several, 1 ended over 25 kJ/mol above their middle one, or the lower of two. Such a stray is left out, but wouldn't be noticed in a complex with a ligand, which nearly always has only one. In 189 reactions with no outer waters, ωB97M-V/def2-QZVPPD was 2.9 kJ/mol from the main method on average (4.2% of their free energies' mean size). In 189 reactions with no outer waters, ωB97M-V by Psi4 was 0.9 kJ/mol from the main method on average (1.3% of their free energies' mean size).", "runs": "The runs below include those on rival forms, whose warnings needn't apply to the forms that are used."}, "results": [{"model": "with 12 outer waters", "equation": "[Cu(H₂O)₄]⁺ + NCS⁻ ⇌ [Cu(NCS)(H₂O)₃] + H₂O", "known_error": "Against 553 binding constants that were measured, or follow from measured constants, ωB97M-V's values with 12 outer waters were 2.5 powers of ten off on average (50% of their mean size), with a mean error of +1.8. The other methods' average misses were: PBE0-D3(BJ) 3.3, r²SCAN-D4 2.9, CCSD(T) 2.5 (on 131). Between like-charged cases that differ only in the ion or the ligand, the 2741 changes were off by 67% of their measured mean size, and 92% of the 1754 of a power of ten or more had the right sign. Within one oxidation state, the 2708 changes were off by 67% of their measured mean size, and 92% of the 1736 of a power of ten or more had the right sign. The check of ωB97M-V, whose marks were 2 powers of ten, 50% and 85%, was missed. For the 270 with a ligand that we class, like this one, as binding by one donor, the mean error was +0.3, with a standard deviation of 1.9. For the 47 with this case's charges, the mean error was +0.0, with a standard deviation of 2.1. For the 5 with this ion, the mean error was −1.1, with a standard deviation of 1.3. For the 5 with this ligand, the mean error was +1.3, with a standard deviation of 2.1.", "scatter": "Independent searches of one solute's outer waters scatter by about 6 kJ/mol, which here is a standard deviation of about 1.4 in the value.", "log₁₀ K of binding": {"ωB97M-V": 5.2, "PBE0-D3(BJ)": 6.4, "r²SCAN-D4": 8.3, "CCSD(T)": 6.2}, "agreement": "The 4 methods agree in sign, and span 3.1, or 60% of ωB97M-V's value. They share the structures and the model of the water, whose errors aren't in that spread."}, {"model": "with no outer waters", "equation": "[Cu(H₂O)₄]⁺ + NCS⁻ ⇌ [Cu(NCS)(H₂O)₃] + H₂O", "known_error": "Against 553 binding constants that were measured, or follow from measured constants, ωB97M-V's values with no outer waters were 9.3 powers of ten off on average (185% of their mean size), with a mean error of +9.3. The other methods' average misses were: PBE0-D3(BJ) 10.0, r²SCAN-D4 10.1, LC-ωPBE-D3(BJ) 10.4, CCSD(T) 9.1 (on 188). Between like-charged cases that differ only in the ion or the ligand, the 2741 changes were off by 121% of their measured mean size, and 93% of the 1754 of a power of ten or more had the right sign. Within one oxidation state, the 2708 changes were off by 120% of their measured mean size, and 93% of the 1736 of a power of ten or more had the right sign. The check of ωB97M-V, whose marks were 2 powers of ten, 50% and 85%, was missed. For the 270 with a ligand that we class, like this one, as binding by one donor, the mean error was +6.9, with a standard deviation of 5.1. For the 47 with this case's charges, the mean error was +7.4, with a standard deviation of 4.2. For the 5 with this ion, the mean error was +1.9, with a standard deviation of 2.8. For the 5 with this ligand, the mean error was +5.2, with a standard deviation of 1.6.", "log₁₀ K of binding": {"ωB97M-V": 8.0, "PBE0-D3(BJ)": 9.8, "r²SCAN-D4": 12.3, "LC-ωPBE-D3(BJ)": 9.6, "CCSD(T)": 9.0}, "agreement": "The 5 methods agree in sign, and span 4.3, or 54% of ωB97M-V's value. They share the structures and the model of the water, whose errors aren't in that spread.", "in_another_continuum": {"ωB97M-V in C-PCM": 7.3}}], "free_energy's_parts_kJ_per_mol": {"ωB97M-V energy in a vacuum": -396.1, "ωB97M-V SMD solvation": 339.4, "B3LYP-D4 nuclear motion, with spin and symmetry": 10.9, "total with no outer waters": -45.8, "ωB97M-V change to the model with outer waters": 16.2, "total with 12 outer waters": -29.6}, "species": [{"species": "[Cu(H₂O)₄]⁺", "spin": "singlet", "coordination_number": 4, "shape": "tetrahedral", "bonds_to_the_centre": [{"donor": "H₂O", "B3LYP-D4_lengths_Å": [2.13, 2.135, 2.158, 2.171], "ωB97M-V_bond_orders": [0.12, 0.11, 0.1, 0.1]}], "ωB97M-V_charges_e": {"Cu": 0.76, "H₂O, on average": 0.06}, "most_positive_proton": {"on": "O", "ωB97M-V_charge_e": 0.43, "B3LYP-D4_bond_length_Å": 0.97}, "ωB97M-V_levels_eV": {"highest filled": -8.526, "lowest empty": 0.333}, "ωB97M-V_dipole_D": 4.19, "ωB97M-V_SMD_solvation_energy_kJ_per_mol": -285.2, "CCSD_T1_diagnostic": 0.0129, "B3LYP-D4_zero_point_energy_kJ_per_mol": 247.7, "B3LYP-D4_symmetric_stretch_of_the_bonds_to_the_centre_cm⁻¹": 277, "symmetry_number": 12, "searched": {"relaxations by the learned potential": 264, "constitutions ranked by DFT": 9, "forms that DFT began to relax": 6}, "other_forms": [{"form": "[Cu(H₂O)₃]⁺", "spin": "singlet", "shape": "T-shaped", "donors": {"H₂O": 3}, "free_energy_above_it_with_no_outer_waters_kJ_per_mol": {"ωB97M-V": -3.2, "PBE0-D3(BJ)": -3.8, "r²SCAN-D4": -4.4, "LC-ωPBE-D3(BJ)": -6.5}}, {"form": "[Cu(H₂O)₂]⁺", "spin": "singlet", "shape": "linear", "donors": {"H₂O": 2}, "free_energy_above_it_with_no_outer_waters_kJ_per_mol": {"ωB97M-V": -0.9, "PBE0-D3(BJ)": -2.3, "r²SCAN-D4": 0.8, "LC-ωPBE-D3(BJ)": -6.2}}], "forms_compared_with_outer_waters": {"about": "Each is from its own search, and as DFT left it. Their free energies are by ωB97M-V and the learned potential's vibrations, and are unsure by about 10 kJ/mol. ", "forms": [{"form": "[Cu(H₂O)₄]⁺", "spin": "singlet", "shape": "tetrahedral", "donors": {"H₂O": 4}, "free_energy_kJ_per_mol": 0}, {"form": "[Cu(H₂O)₃]⁺", "spin": "singlet", "shape": "trigonal planar", "donors": {"H₂O": 3}, "free_energy_kJ_per_mol": 6}]}, "its_clusters_with_outer_waters": [{"hydrogen_bonds_given_to_the_outer_waters": 8, "hydrogen_bonds_taken_from_them": 4, "ωB97M-V_charge_on_them_e": 0.31, "B3LYP-D4_bonds_to_the_centre_Å": {"H₂O": [2.062, 2.175, 2.176, 2.201]}, "ωB97M-V_chemical_potential_less_that_with_no_outer_waters_kJ_per_mol": -1.8}, {"hydrogen_bonds_given_to_the_outer_waters": 8, "hydrogen_bonds_taken_from_them": 4, "ωB97M-V_charge_on_them_e": 0.32, "B3LYP-D4_bonds_to_the_centre_Å": {"H₂O": [2.064, 2.183, 2.183, 2.208]}, "ωB97M-V_chemical_potential_less_that_with_no_outer_waters_kJ_per_mol": -3.8}]}, {"species": "NCS⁻", "spin": "singlet", "ωB97M-V_most_negative_donor's_charge_e": -0.61, "ωB97M-V_levels_eV": {"highest filled": -8.146, "lowest empty": 1.09}, "ωB97M-V_dipole_D": 2.58, "ωB97M-V_SMD_solvation_energy_kJ_per_mol": -224.2, "CCSD_T1_diagnostic": 0.0158, "B3LYP-D4_zero_point_energy_kJ_per_mol": 22.8, "symmetry_number": 1, "searched": {"relaxations by the learned potential": 88, "constitutions ranked by DFT": 1, "forms that DFT began to relax": 1}, "its_clusters_with_outer_waters": [{"hydrogen_bonds_given_to_the_outer_waters": 0, "hydrogen_bonds_taken_from_them": 6, "ωB97M-V_charge_on_them_e": -0.23, "ωB97M-V_chemical_potential_less_that_with_no_outer_waters_kJ_per_mol": -6.0}, {"hydrogen_bonds_given_to_the_outer_waters": 0, "hydrogen_bonds_taken_from_them": 4, "ωB97M-V_charge_on_them_e": -0.2, "ωB97M-V_chemical_potential_less_that_with_no_outer_waters_kJ_per_mol": -6.0}, {"hydrogen_bonds_given_to_the_outer_waters": 0, "hydrogen_bonds_taken_from_them": 4, "ωB97M-V_charge_on_them_e": -0.2, "ωB97M-V_chemical_potential_less_that_with_no_outer_waters_kJ_per_mol": -1.1}]}, {"species": "[Cu(NCS)(H₂O)₃]", "spin": "singlet", "coordination_number": 4, "shape": "distorted tetrahedral", "bonds_to_the_centre": [{"donor": "N of NCS", "B3LYP-D4_lengths_Å": [1.878], "ωB97M-V_bond_orders": [0.3]}, {"donor": "H₂O", "B3LYP-D4_lengths_Å": [2.206, 2.211, 2.232], "ωB97M-V_bond_orders": [0.08, 0.08, 0.08]}], "ωB97M-V_charges_e": {"Cu": 0.73, "NCS": -0.88, "H₂O, on average": 0.05}, "most_positive_proton": {"on": "O", "ωB97M-V_charge_e": 0.426, "B3LYP-D4_bond_length_Å": 0.97}, "ωB97M-V_levels_eV": {"highest filled": -8.099, "lowest empty": 0.549}, "ωB97M-V_dipole_D": 17.19, "ωB97M-V_SMD_solvation_energy_kJ_per_mol": -139.2, "CCSD_T1_diagnostic": 0.0159, "B3LYP-D4_zero_point_energy_kJ_per_mol": 211.8, "symmetry_number": 3, "searched": {"relaxations by the learned potential": 176, "constitutions ranked by DFT": 15, "forms that DFT began to relax": 9}, "other_forms": [{"form": "[Cu(NCS)(H₂O)₂]", "spin": "singlet", "shape": "T-shaped", "donors": {"N of NCS": 1, "H₂O": 2}, "free_energy_above_it_with_no_outer_waters_kJ_per_mol": {"ωB97M-V": -10.2, "PBE0-D3(BJ)": -11.5, "r²SCAN-D4": -7.1, "LC-ωPBE-D3(BJ)": -13.2}}, {"form": "[Cu(NCS)(H₂O)]", "spin": "singlet", "shape": "linear", "donors": {"N of NCS": 1, "H₂O": 1}, "free_energy_above_it_with_no_outer_waters_kJ_per_mol": {"ωB97M-V": -12.6, "PBE0-D3(BJ)": -15.1, "r²SCAN-D4": -5.0, "LC-ωPBE-D3(BJ)": -17.7}}], "B3LYP-D4_harmonic_wavenumbers_cm⁻¹": "32i 20 22 59 77 82 84 97 103 103 193 201 240 303 329 339 360 418 430 450 480 481 831 1577 1579 1582 2147 3759 3762 3764 3835 3838 3839", "B3LYP-D4_atoms_Å": "Cu 0.000 0.000 0.000; S 0.368 2.561 3.915; C 0.238 1.673 2.551; N 0.144 1.030 1.564; O -0.910 -2.036 -0.092; O 1.663 -0.751 -1.249; O -1.045 0.573 -1.857; H -1.633 -2.062 -0.739; H -1.325 -2.291 0.747; H 2.539 -0.490 -0.922; H 1.681 -1.722 -1.246; H -0.916 -0.081 -2.563; H -2.007 0.625 -1.744", "forms_compared_with_outer_waters": {"about": "Each is from its own search, and as DFT left it. Their free energies are by ωB97M-V and the learned potential's vibrations, and are unsure by about 10 kJ/mol. ", "forms": [{"form": "[Cu(NCS)(H₂O)₃]", "spin": "singlet", "shape": "tetrahedral", "donors": {"N of NCS": 1, "H₂O": 3}, "free_energy_kJ_per_mol": 0}, {"form": "[Cu(NCS)(H₂O)₂]", "spin": "singlet", "shape": "T-shaped", "donors": {"N of NCS": 1, "H₂O": 2}, "free_energy_kJ_per_mol": 7}]}, "its_clusters_with_outer_waters": [{"hydrogen_bonds_given_to_the_outer_waters": 6, "hydrogen_bonds_taken_from_them": 5, "ωB97M-V_charge_on_them_e": 0.16, "B3LYP-D4_bonds_to_the_centre_Å": {"N of NCS": [1.897], "H₂O": [2.149, 2.154, 2.32]}, "ωB97M-V_chemical_potential_less_that_with_no_outer_waters_kJ_per_mol": 0.0}], "the_first_cluster's_B3LYP-D4_atoms_Å": "Cu 0.000 0.000 0.000; S 1.335 2.049 4.027; C 0.889 1.369 2.610; N 0.541 0.878 1.593; O -1.312 -1.701 0.015; O 1.160 -0.567 -1.724; O -1.176 1.469 -1.357; H -1.823 -1.799 -0.835; H -1.988 -1.551 0.720; H 1.848 0.135 -1.846; H 1.636 -1.428 -1.592; H -1.221 1.026 -2.231; H -2.100 1.672 -1.082; O -3.065 -1.074 2.016; H -4.000 -1.235 1.816; H -2.949 -0.090 1.978; O -2.435 1.579 2.034; H -2.345 1.706 3.014; H -1.517 1.468 1.724; O 0.388 -3.762 0.498; H -0.058 -4.596 0.285; H -0.289 -3.056 0.337; O 2.328 -2.960 -1.234; H 2.335 -3.540 -2.011; H 1.644 -3.345 -0.628; O -1.952 1.614 4.723; H -2.043 0.633 4.807; H -0.988 1.771 4.688; O -4.799 -0.382 -1.269; H -4.463 0.485 -0.939; H -5.518 -0.158 -1.879; O -2.253 -1.141 4.678; H -2.606 -1.232 3.763; H -2.949 -1.491 5.255; O -2.707 -1.861 -2.282; H -2.136 -1.292 -2.844; H -3.471 -1.297 -2.014; O 2.823 1.568 -1.914; H 3.038 1.848 -2.817; H 2.167 2.233 -1.585; O -0.834 -0.232 -3.514; H -0.560 -0.084 -4.430; H -0.011 -0.442 -3.001; O -3.686 1.960 -0.335; H -3.386 1.948 0.605; H -4.107 2.822 -0.475; O 0.870 3.229 -0.917; H 0.991 3.179 0.044; H 0.087 2.651 -1.091"}], "run_times": ["a search by a learned potential (OrbMol-v2, with a cheap continuum), with single points by B3LYP-D4 in C-PCM water in PySCF, 3 runs (3 to 16 atoms): 18 to 95 s each on 8 vCPUs (AMD EPYC).", "relaxation of the likeliest forms by B3LYP-D4 in C-PCM water, in PySCF, 3 runs (3 to 13 atoms): 17 to 305 s each on 4 vCPUs (AMD EPYC).", "a search by a learned potential (OrbMol-v2, with a cheap continuum), with single points and forces by B3LYP-D4 in C-PCM water in PySCF, 2 runs (13 atoms): 83 to 193 s each on 8 vCPUs (AMD EPYC).", "vibrations by B3LYP-D4 in C-PCM water, in PySCF, 7 runs (3 to 13 atoms): 5 to 208 s each on 4 vCPUs (AMD EPYC).", "def2-TZVPD single points in PySCF, in four functionals in SMD water, and in ωB97M-V also in C-PCM and a vacuum, 8 runs (3 to 13 atoms): 11 to 311 s each on 4 vCPUs (AMD EPYC).", "a search of outer waters by a learned potential (OrbMol-v2, with a cheap continuum), 9 runs (39 to 49 atoms): 402 to 840 s each on 32 vCPUs (AMD EPYC, Intel Xeon).", "relaxation with outer waters by B3LYP-D4 in C-PCM water, in PySCF, 9 runs (39 to 49 atoms): 302 to 792 s each on 16 vCPUs (AMD EPYC, Intel Xeon).", "def2-TZVPD single points in PySCF, in three functionals in SMD water, 6 runs (46 to 49 atoms): 637 to 1,056 s each on 16 vCPUs (AMD EPYC, Intel Xeon).", "vibrations with outer waters by B3LYP-D4 in C-PCM water, in PySCF, 9 runs (39 to 49 atoms): 837 to 1,935 s each on 32 vCPUs (AMD EPYC).", "def2-TZVPD single points in PySCF, in three functionals in SMD water, 3 runs (39 atoms): 801 to 912 s each on 8 vCPUs (AMD EPYC).", "relaxation of the likeliest forms by B3LYP-D4 in C-PCM water, in PySCF (13 atoms): 330 s on 8 vCPUs (AMD EPYC).", "vibrations by B3LYP-D4 in C-PCM water, in PySCF (13 atoms): 167 s on 16 vCPUs (Intel Xeon)."]}